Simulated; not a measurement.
{"formula": "LaTeI", "space_group": "Pmmn", "property": "orbital make-up of the electronic states", "method": {"name": "r²SCAN+rVV10, with Löwdin's projections of the states", "program": "our DFT code", "known_error": "In our tests on 61 crystals, our DFT code and VASP agreed within 0.05 eV on a centre and 1 point on a share nine times in ten, but another choice of orbitals often changes a share by 10 to 60% of itself, and typically moves a centre by 0.1 eV, or by 0.3 for an early metal's d and 0.7 for a metal's p."}, "notes": ["Our DFT code projects the states on free atoms' orbitals, made orthogonal by Löwdin's method, and our own script averages over energy, so counts and shares are approximate.", "A shell's centre is the mean energy of the middle 80% of its filled states, over all its element's atoms, and its marks are the means around their 10% and 90% points. Its count includes its share of the bonds, so a formally empty shell has one too.", "Energies are from the valence-band top, and states are counted down to −12 eV, or −17 for La 5d, Te 5s, Te 5p and I 5p. A shell may have gaps between its marks, so its centre is a mean and needn't be a level. Weight in a distant band can pull a mark far out, and the centre too.", "The shares of the highest filled and the lowest empty state are means over any states that are degenerate with them. Those within 0.3 eV can differ, since a flatter band nearby can outweigh that state.", "The rest of the states lies in shells that aren't named, such as most elements' outer s, or in no orbital, as between the atoms. Most metals' empty p shells aren't projected on, so their neighbours' counts and shares take in part of that weight.", "The d shell of La is wide enough to take in part of the neighbours' states, so its weight in the filled states can be too high.", "The f shell of La is empty in the free atom, so its count is mixed in from other states, and its weight in the filled states depends much on the projection.", "r²SCAN puts the empty f levels of La too low, so their share of the lowest empty states can be too high.", "These states are calculated without spin–orbit coupling, which would split I 5p and Te 5p.", "The remaining notes are on the crystal's structure and ground state.", "The gap in r²SCAN+rVV10 is typically 20 to 30% too narrow, by our tests.", "With spin–orbit coupling a gap in r²SCAN+rVV10 is usually too narrow, so it needn't be nearer the real one than the gap without."], "caution": "The crystal's structure or ground state is in some doubt; see the notes after the results.", "structure": {"origin_choice": 2, "cell": {"a": 4.657, "b": 6.341, "c": 8.743}, "sites": [["La", "2a", 0.25, 0.25, 0.1511], ["Te", "2b", 0.25, 0.75, 0.105], ["I", "2b", 0.25, 0.75, 0.6001]], "relaxed_in": "r²SCAN+rVV10", "starting_structure": "a calculated one, made by putting other elements into a structure from the Materials Project or the Crystallography Open Database and relaxing it with the learned potential PET-OMat"}, "values": {"filled_shells": {"La 5d": {"electrons_per_atom": 1.8, "centre_eV": null, "lower_mark_eV": null, "upper_mark_eV": -0.7}, "La 4f": {"electrons_per_atom": 0.2, "centre_eV": -0.79, "lower_mark_eV": -3.0, "upper_mark_eV": -0.2}, "Te 5s": {"electrons_per_atom": 1.7, "centre_eV": -9.55, "lower_mark_eV": -9.8, "upper_mark_eV": -9.4}, "Te 5p": {"electrons_per_atom": 4.6, "centre_eV": -1.14, "lower_mark_eV": -2.3, "upper_mark_eV": -0.3}, "I 5p": {"electrons_per_atom": 5.3, "centre_eV": -1.74, "lower_mark_eV": -2.5, "upper_mark_eV": -0.7}}, "shares_within_0.3_eV_of_the_valence_band_top_percent": {"Te 5p": 70, "I 5p": 16, "La 4f": 7, "La 5d": 5, "the rest": 2}, "shares_within_0.3_eV_of_the_conduction_band_bottom_percent": {"La 5d": 64, "La 4f": 22, "Te 5p": 4, "I 5p": 3, "the rest": 6}, "shares_of_the_highest_filled_state_percent": {"Te 5p": 86, "La 4f": 11, "I 5p": 1, "the rest": 2}, "shares_of_the_lowest_empty_state_percent": {"La 5d": 69, "La 4f": 15, "Te 5p": 6, "I 5p": 4, "the rest": 5}}, "ground_state": {"method": "r²SCAN+rVV10", "program": "our DFT code", "energy_above_hull_meV_per_atom": 76, "magnetic_order": "none"}, "notes_on_the_results": {"notes": ["Part of La 5d lies far down, among the s bands, which pull its lower mark down to −8.6 eV, and can pull its centre too, which comes out at −2.18 eV, so neither is given as a value.", "The remaining notes are on the crystal's structure and ground state.", "The crystal's relaxation moved far from the starting structure."]}, "run_times": {"this_property": ["Our DFT code, r²SCAN+rVV10 single point with density of states (6 atoms, 72 k-points, 756-point k-mesh for the density of states): 17 s on 16 vCPUs (Intel Xeon)."]}}